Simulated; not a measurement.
{"series": "Permittivity and gap: rock-salt MgO, as a (hkl) film at −1% biaxial strain", "what_changes": "the film's plane", "about": "These values are gathered from the members' own records, and the series may have further members that aren't given here. A pair of members is compared in the methods that have both. The methods disagree on it if two put it in opposite orders, each by more than any stated margin, and it's otherwise too close to tell if one is within that margin. Signs are counted likewise. A percentage is null where the mean size is within the margin. Agreement between methods doesn't show that they're right.", "quantities": [{"quantity": "1000 over the static permittivity normal to the film", "methods_and_checks": ["DFT in VASP at 0 K, in small ordered cells, from structures that the learned potential PET-MAD proposed. Each functional has its own relaxations. Of the checks against measurements that bear on such cells, r²SCAN+rVV10 passed 2 and missed 1, as the members' records say. Measured films of about Mg₁₃Be₃O₁₆ have a permittivity of 18 (Lee and others), nearly twice MgO's, which this method misses: r²SCAN+rVV10 gives about 9.6, against MgO's 9.5."], "members": [{"member": "(001)", "r²SCAN+rVV10": 96.3, "PBEsol": 89.1, "LDA": 96.3}, {"member": "(111)", "r²SCAN+rVV10": 110.6, "PBEsol": 103.6, "LDA": 110.9}], "agreement": {"margin": 0.8, "all methods": {"on_each_member's_sign": {"agree": 2, "disagree": 0}, "on_each_pair's_order": {"agree": 1, "disagree": 0}}, "PBEsol against r²SCAN+rVV10": {"on_each_member's_sign": {"agree": 2, "disagree": 0}, "on_each_pair's_order": {"agree": 1, "disagree": 0}, "mean_difference": -7.1, "mean_absolute_difference_as_percent_of_the_mean_size": 6.9, "mean_absolute_difference_in_changes_between_members_as_percent_of_their_mean_size": 1.4}, "LDA against r²SCAN+rVV10": {"on_each_member's_sign": {"agree": 2, "disagree": 0}, "on_each_pair's_order": {"agree": 1, "disagree": 0}, "mean_difference": 0.15, "mean_absolute_difference_as_percent_of_the_mean_size": 0.1, "mean_absolute_difference_in_changes_between_members_as_percent_of_their_mean_size": 2.1}}}, {"quantity": "1000 over the mean static permittivity", "methods_and_checks": ["DFT in VASP at 0 K, in small ordered cells, from structures that the learned potential PET-MAD proposed. Each functional has its own relaxations. Of the checks against measurements that bear on such cells, r²SCAN+rVV10 passed 2 and missed 1, as the members' records say. Measured films of about Mg₁₃Be₃O₁₆ have a permittivity of 18 (Lee and others), nearly twice MgO's, which this method misses: r²SCAN+rVV10 gives about 9.6, against MgO's 9.5."], "members": [{"member": "(001)", "r²SCAN+rVV10": 109.4, "PBEsol": 102.1, "LDA": 109.5}, {"member": "(111)", "r²SCAN+rVV10": 110.9, "PBEsol": 103.9, "LDA": 111.1}], "agreement": {"margin": 0.8, "all methods": {"on_each_member's_sign": {"agree": 2, "disagree": 0}, "on_each_pair's_order": {"agree": 1, "disagree": 0}}, "PBEsol against r²SCAN+rVV10": {"on_each_member's_sign": {"agree": 2, "disagree": 0}, "on_each_pair's_order": {"agree": 1, "disagree": 0}, "mean_difference": -7.15, "mean_absolute_difference_as_percent_of_the_mean_size": 6.5, "mean_absolute_difference_in_changes_between_members_as_percent_of_their_mean_size": 20.0}, "LDA against r²SCAN+rVV10": {"on_each_member's_sign": {"agree": 2, "disagree": 0}, "on_each_pair's_order": {"agree": 1, "disagree": 0}, "mean_difference": 0.15, "mean_absolute_difference_as_percent_of_the_mean_size": 0.1, "mean_absolute_difference_in_changes_between_members_as_percent_of_their_mean_size": 6.7}}}, {"quantity": "the permittivity between fields of ±1 MV/cm normal to the film", "methods_and_checks": ["DFT in VASP at 0 K, in small ordered cells, from structures that the learned potential PET-MAD proposed. Each functional has its own relaxations. For such cells it has no check against measurements."], "members": [{"member": "(001)", "r²SCAN+rVV10": 10.3, "PBEsol": 11.2, "LDA": 10.4}, {"member": "(111)", "r²SCAN+rVV10": 9.06, "PBEsol": 9.66, "LDA": 9.0}], "agreement": {"margin": 0.3, "all methods": {"on_each_member's_sign": {"agree": 2, "disagree": 0}, "on_each_pair's_order": {"agree": 1, "disagree": 0}}, "PBEsol against r²SCAN+rVV10": {"on_each_member's_sign": {"agree": 2, "disagree": 0}, "on_each_pair's_order": {"agree": 1, "disagree": 0}, "mean_difference": 0.75, "mean_absolute_difference_as_percent_of_the_mean_size": 7.7, "mean_absolute_difference_in_changes_between_members_as_percent_of_their_mean_size": 24.2}, "LDA against r²SCAN+rVV10": {"on_each_member's_sign": {"agree": 2, "disagree": 0}, "on_each_pair's_order": {"agree": 1, "disagree": 0}, "mean_difference": 0.02, "mean_absolute_difference_as_percent_of_the_mean_size": 0.8, "mean_absolute_difference_in_changes_between_members_as_percent_of_their_mean_size": 12.9}}}, {"quantity": "the gap, in eV", "methods_and_checks": ["DFT in VASP at 0 K, in small ordered cells, from structures that the learned potential PET-MAD proposed. Each functional has its own relaxations, but for the hybrids and any G₀W₀, which are on the r²SCAN+rVV10 structures. Of the checks against measurements that bear on such cells, HSE06 passed 1 and missed none, as the members' records say."], "members": [{"member": "(001)", "r²SCAN+rVV10": 5.87, "PBEsol": 4.76, "LDA": 5.17, "HSE06": 6.79, "dielectric-dependent hybrid": 8.25}, {"member": "(111)", "r²SCAN+rVV10": 5.88, "PBEsol": 4.77, "LDA": 5.17, "HSE06": 6.81, "dielectric-dependent hybrid": 8.28}], "agreement": {"margin": 0.02, "all methods": {"on_each_member's_sign": {"agree": 2, "disagree": 0}, "on_each_pair's_order": {"agree": 0, "disagree": 0, "too_close_to_tell": 1}}, "PBEsol against r²SCAN+rVV10": {"on_each_member's_sign": {"agree": 2, "disagree": 0}, "on_each_pair's_order": {"agree": 0, "disagree": 0, "too_close_to_tell": 1}, "mean_difference": -1.11, "mean_absolute_difference_as_percent_of_the_mean_size": 18.9, "mean_absolute_difference_in_changes_between_members_as_percent_of_their_mean_size": null}, "LDA against r²SCAN+rVV10": {"on_each_member's_sign": {"agree": 2, "disagree": 0}, "on_each_pair's_order": {"agree": 0, "disagree": 0, "too_close_to_tell": 1}, "mean_difference": -0.705, "mean_absolute_difference_as_percent_of_the_mean_size": 12.0, "mean_absolute_difference_in_changes_between_members_as_percent_of_their_mean_size": null}, "HSE06 against r²SCAN+rVV10": {"on_each_member's_sign": {"agree": 2, "disagree": 0}, "on_each_pair's_order": {"agree": 0, "disagree": 0, "too_close_to_tell": 1}, "mean_difference": 0.925, "mean_absolute_difference_as_percent_of_the_mean_size": 15.7, "mean_absolute_difference_in_changes_between_members_as_percent_of_their_mean_size": null}, "dielectric-dependent hybrid against r²SCAN+rVV10": {"on_each_member's_sign": {"agree": 2, "disagree": 0}, "on_each_pair's_order": {"agree": 0, "disagree": 0, "too_close_to_tell": 1}, "mean_difference": 2.39, "mean_absolute_difference_as_percent_of_the_mean_size": 40.7, "mean_absolute_difference_in_changes_between_members_as_percent_of_their_mean_size": null}}}]}